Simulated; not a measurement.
{"formula": "ZnTiF6", "space_group": "R-3", "property": "large polarons", "method": {"name": "r²SCAN, by Fröhlich's model and Feynman's solution of it, from the band masses, the Born charges and the vibrations at Γ", "program": "our DFT code", "known_error": "In our tests on six simple semiconductors and halides, the electrons' coupling lay within 20% of the value that follows from measurements in five (listed by Devreese, arXiv:cond-mat/0004497) and was half of it in CuCl (whose measured phonon we took from memory), and holes, edges of d or f bands and compounds of Pb, Bi or Po weren't tested."}, "notes": ["Masses are in electron masses, at the polar phonons' energy from each band edge, and α is the Fröhlich coupling. The model leaves out short-range forces, which can trap a carrier whatever its α.", "Here k is in the reciprocal vectors of the cell that is given.", "The remaining notes are on the crystal's structure and ground state.", "The gap of a halide in r²SCAN is typically 25 to 35% too narrow, by our tests."], "structure": {"cell": {"a": 5.147, "c": 13.513}, "sites": [["Zn", "3a", 0, 0, 0], ["Ti", "3b", 0, 0, 0.5], ["F", "18f", 0.0135, 0.4004, 0.2468]], "relaxed_in": "r²SCAN", "starting_structure": "a calculated one from the Materials Project"}, "values": {"electron_frohlich_coupling": null, "electron_polaron_binding_meV": null, "electron_polaron_mass_m_e": null, "hole_frohlich_coupling": 8.29, "hole_polaron_binding_meV": null, "hole_polaron_mass_m_e": null, "mean_longitudinal_polar_phonon_meV": 60}, "ground_state": {"method": "r²SCAN", "program": "our DFT code", "energy_above_hull_meV_per_atom": 0, "magnetic_order": "none"}, "notes_on_the_results": {"notes": ["ε∞ is 2.54 and ε₀ is 8.60, and 1/ε∞ − 1/ε₀, as a mean over directions, is 0.277. The longitudinal polar modes that screen most lie between 29 and 88 meV. One mean stands for them only roughly.", "Electrons, at the zone-boundary point k = (0, 0.5, 1): the conductivity mass is 20, and α uses ⟨√m⟩² = 12. Summed over the polar modes, α is 15.22, and with a mean phonon of 59 meV the length √(ħ/2mω) is 2.3 Å. The polaron is bound by 1630 meV, and its mass is 20000. With the band's anisotropy, the coupling adds to the polaron's mass, to first order, as α = 17.55 would in a round band. By direction and band, the masses run from about 5.6 to 27 or more, so one mass stands for them only roughly. The polaron's binding and mass are unsure, since so strongly coupled a carrier may well trap itself and hop, which a large polaron's model doesn't describe. Many carriers would lie further from the edge than the band was followed, so the conductivity mass and the polaron's mass are rough. None of these numbers for the electrons counts as a value, since in r²SCAN another valley at a point near k = (0.5, 0, 0.5), or a flat stretch of the band, lies within 0.05 eV of their edge, and the model leaves that out.", "Holes, at the zone-boundary point k = (0.5, 0, 0.5): the conductivity mass is 3.0, and α uses ⟨√m⟩² = 3.7. Summed over the polar modes, α is 8.29, and with a mean phonon of 60 meV the length √(ħ/2mω) is 4.2 Å. The polaron is bound by 606 meV, and its mass is 280. With the band's anisotropy, the coupling adds to the polaron's mass, to first order, as α = 13.56 would in a round band. By direction and band, the masses run from about 1.1 to 27 or more, so one mass stands for them only roughly. The polaron's binding and mass count as no value, since so strongly coupled a carrier may well trap itself and hop, which a large polaron's model doesn't describe. Many carriers would lie further from the edge than the band was followed, so the conductivity mass and the polaron's mass are rough. Another valley at the zone-boundary point k = (0, 0, 1.5), 0.08 eV further from the gap, is left out.", "Each band within 0.12 eV of an edge is calculated out to 0.4 Å⁻¹ from it, and interpolated smoothly between the calculated directions. The conductivity mass is from the carriers' mean squared speed in those bands, by Boltzmann's weights. Their kT is set to two fifths of the phonons' energy, so that a parabolic band's current would be carried at that energy.", "For the coupling and the range of masses, a band is taken as a parabola in each direction, which understates α and the polaron's mass where it flattens further out. Where it doesn't reach the phonons' energy, the parabola is fitted where it comes nearest to that, and is rough. In the coupling, a split-off band counts by its Boltzmann factor at 300 K, or is left out if it's over 0.04 eV away and flat in some direction. A polaron's mass is the conductivity mass times the factor that Feynman's whole solution gives for the ellipsoid that best fits its band.", "The remaining notes are on the crystal's structure and ground state.", "An estimate puts this formula's other structure higher. It rests on a stored DFT result in ABINIT's r²SCAN, shifted by a fit to the scale of our DFT code's r²SCAN. Only the shift depends on a structure that a learned potential relaxed."]}, "run_times": {"this_property": ["Our DFT code, r²SCAN DFPT Γ-point phonons, permittivity and Born charges with their ground state (8 atoms, 98 k-points, further k-points of its own for the field's response): 15 s on 16 vCPUs (AMD EPYC).", "Our DFT code, r²SCAN single point with band energies, 8 runs (8 atoms, 98 k-points): from 5 s (bands at 10 k-points) to 11 s (bands at 189 k-points) on 4 vCPUs (AMD EPYC), summing to 53 s.", "Our DFT code, r²SCAN single point with band energies (8 atoms, 98 k-points, bands at 15 k-points): 8 s on 4 vCPUs (Intel Xeon).", "Together these used 8.1 vCPU-minutes."]}}